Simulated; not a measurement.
{"formula": "SmPO4", "space_group": "P6_422", "property": "piezoelectric response", "method": {"name": "r²SCAN, from the Berry phases and stresses of strained cells, the Born charges and the vibrations at Γ, at 0 K", "program": "our DFT code", "known_error": "In our tests of r²SCAN on three crystals like wurtzite, d₃₃ was 2 to 20% from the measured one, and a soft crystal's coefficients, or those whose electrons' and atoms' parts largely cancel, can be much further off; none of those tests used our PAW files with 4f in the core."}, "notes": ["The coefficients are the independent ones of one domain, in Voigt's notation, with x along a and y in the plane of a and b. e is for a held strain, and d for a free crystal. Both change sign in the inverted crystal.", "The remaining notes are on the crystal's structure and ground state.", "A real form can lie above another if it is made at high pressure or temperature. DFT can also misrank two forms, as r²SCAN puts rutile above anatase, and hcp Co above bcc.", "Sm is calculated as trivalent, with its 4f electrons held in the core, so their moment and levels are left out. Its PAW file is pslibrary's, regenerated with an added f projector that was set by agreement with VASP.", "Sm's empty 4f level may really lie below the conduction band, and narrow the gap.", "The gap in r²SCAN is usually too narrow, unless a real 4f level lies inside it."], "caution": "Some of these results are doubtful; see the notes after them.", "structure": {"cell": {"a": 7.033, "c": 6.299}, "sites": [["Sm", "3c", 0.5, 0, 0], ["P", "3d", 0.5, 0, 0.5], ["O", "12k", 0.1382, 0.4454, 0.6832]], "relaxed_in": "r²SCAN", "starting_structure": "a measured one from the Crystallography Open Database"}, "values": {"largest_longitudinal_e_C_per_m2": 0.0, "largest_longitudinal_d_pC_per_N": 0.0, "largest_shear_d_pC_per_N": 0.9, "size_of_hydrostatic_d_pC_per_N": 0.0, "largest_longitudinal_g_mV_m_per_N": 0.0, "largest_thickness_coupling_k2_percent": 0.0, "largest_shear_thickness_coupling_k2_percent": 0.0, "largest_clamped_film_e31f_C_per_m2": 0.04, "largest_harvesting_figure_GPa": 0.03, "e_C_per_m2": {"e14": 0.04}, "d_pC_per_N": {"d14": 0.9}, "elastic_constants_GPa": {"C11": 185, "C12": 65.4, "C13": 62.9, "C33": 260, "C44": 47.2}}, "ground_state": {"method": "r²SCAN", "program": "our DFT code", "energy_above_hull_meV_per_atom": 28, "magnetic_order_without_4f_moments": "none"}, "notes_on_the_results": {"notes": ["Its symmetry allows a shear response alone, and no longitudinal one. Of e₁₄, −0.03 comes from the electrons with the atoms held, and +0.07 from the atoms' shifts, to which the vibration at 1008 cm⁻¹ (58% O and 42% P, by kinetic energy) gives +0.21.", "A plate's most nearly longitudinal thickness vibration has a coupling k² of under 0.1%, however the plate is cut. A shear thickness vibration's k² is under 0.1% in any cut.", "In a film that its substrate holds in the plane, the transverse coefficient e₃₁,f, which is the charge on its faces for a stretch in the plane, is up to 0.04 C/m² in size, with the film's normal along any direction normal to c. The harvesting figure e₃₁,f²/ε is under 0.1 GPa.", "The largest shear coefficient of any cut is 0.9 pC/N in size, with the field along any direction normal to c, and the shear in the plane normal to the field. The crystal isn't polar, so an equal pressure on all sides gives no polarisation.", "No total e here reaches 0.1 C/m², and two programs' values can differ by 0.02 C/m², so e and the figures that follow from it are rough.", "The remaining notes are on the crystal's structure and ground state.", "The crystal's relaxation began in space group P3_121 with 18 atoms in the primitive cell, and ended within 0.03 Å of the higher symmetry of space group P6_422.", "The crystal lies 28 meV per atom above another structure of this formula, a measured one (COD 9001651) in space group P2_1/c."]}, "run_times": {"this_property": ["Our DFT code, r²SCAN DFPT Γ-point phonons, permittivity and Born charges with their ground state (18 atoms, 48 k-points): 4.2 min on 16 vCPUs (AMD EPYC).", "Our DFT code, r²SCAN single point with Berry-phase polarisation, 5 runs (18 atoms, 4×4×4 k-mesh): 13 to 17 s each on 4 vCPUs (AMD EPYC), summing to 76 s.", "Together these used 73 vCPU-minutes."]}}